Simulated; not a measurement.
{"formula": "ScFe2Pd8", "space_group": "C2/m", "property": "electric field gradients and quadrupole couplings", "method": {"name": "r²SCAN", "program": "our DFT code", "known_error": "In our tests on 74 crystals, none a known magnet or with a U, 83 quadrupole couplings lay typically 10% from the measured ones, but small ones can be far off, and in four salts with nearly degenerate d orbitals Fe's Mössbauer splittings were mostly 1.6 to 3 times too large."}, "notes": ["The gradients are for atoms at rest. Vzz is the tensor's principal value of largest size. A coupling is the size of eQVzz/h, for the isotope's tabulated quadrupole moment Q (Stone, IAEA, INDC(NDS)-0833, 2021). A site's number counts its element's sites in the structure's order.", "The gradients are those of the magnetic state, whose order, uneven filling of the orbitals or slight distortion can give a site a gradient or an asymmetry that the structure's symmetry forbids. Where it makes a site's atoms differ, the largest is given. An NQR line leaves out the hyperfine field of that order, which would split it.", "The remaining notes are on the crystal's structure and ground state.", "r²SCAN puts the magnetic metals Cr, Fe and Co too low in energy beside many of their compounds, so one that has been made can seem unstable, most of all where that element is among its competing phases.", "r²SCAN can give a metal moments that are too large, or that the real one lacks, and can choose the wrong order."], "caution": "Some of these results are doubtful; see the notes after them.", "structure": {"cell": {"a": 13.834, "b": 3.978, "c": 6.22, "beta": 106.9}, "sites": [["Sc", "2a", 0, 0, 0], ["Fe", "4i", 0.2762, 0, 0.3488], ["Pd", "4i", 0.1022, 0, 0.4642], ["Pd", "4i", 0.182, 0, 0.921], ["Pd", "4i", 0.3548, 0, 0.7974], ["Pd", "4i", 0.4553, 0, 0.2736]], "relaxed_in": "r²SCAN", "starting_structure": "a calculated one from the Alexandria database"}, "values": {"sites": {"Sc": {"Vzz_1e21_V_per_m2": -0.64, "asymmetry": 0.71, "Vzz_axis": "towards a neighbouring Pd", "isotope": "45Sc", "quadrupole_coupling_size_MHz": 3.43, "highest_NQR_line_MHz": 0.696}, "Fe": {"Vzz_1e21_V_per_m2": 1.71, "asymmetry": 0.43}, "Pd1": {"Vzz_1e21_V_per_m2": 3.24, "asymmetry": 0.03, "isotope": "105Pd", "quadrupole_coupling_size_MHz": 51.7, "highest_NQR_line_MHz": 15.5}, "Pd2": {"Vzz_1e21_V_per_m2": 3.46, "asymmetry": 0.77, "isotope": "105Pd", "quadrupole_coupling_size_MHz": 55.3, "highest_NQR_line_MHz": 15.2}, "Pd3": {"Vzz_1e21_V_per_m2": -6.61, "asymmetry": 0.8, "isotope": "105Pd", "quadrupole_coupling_size_MHz": 105, "highest_NQR_line_MHz": 28.8}, "Pd4": {"Vzz_1e21_V_per_m2": -4.41, "asymmetry": 0.94, "isotope": "105Pd", "quadrupole_coupling_size_MHz": 70.4, "highest_NQR_line_MHz": 18.8}}}, "ground_state": {"method": "r²SCAN", "program": "our DFT code", "energy_above_hull_meV_per_atom": 39, "magnetic_order": "ferromagnetic"}, "notes_on_the_results": {"notes": ["The gradient at Pd1, Pd2, Pd3 and Pd4 is what is left of large parts that cancel. In our repeats of gradients over 0.3 × 10²¹ V/m² that passed our other checks, our DFT code's and VASP's sizes differed by over a quarter at 3 of 36 sites of Pd and 12 of 55 of Pt.", "At Fe, Pd1, Pd2, Pd3 and Pd4, a coarser mesh of k-points may change the gradient by up to a quarter, or by 0.04 × 10²¹ V/m² where it is small.", "Where the asymmetry is near 1, Vzz's sign and axis say little."]}, "run_times": {"this_property": ["Our DFT code, r²SCAN single point with electric field gradients, 2 runs (11 atoms, spin-polarised): 92 s (600 k-points) and 2.0 min (1,250 k-points) on 16 vCPUs."]}}